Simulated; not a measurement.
{"formula": "InAlSe3", "space_group": "Cmc2_1", "property": "large polarons", "method": {"name": "r²SCAN+rVV10, by Fröhlich's model and Feynman's solution of it, from the band masses, the Born charges and the vibrations at Γ, with the response to a field in r²SCAN", "program": "dft", "known_error": "In our tests on six simple semiconductors and halides, the electrons' coupling lay within 20% of the value that follows from measurements in five (listed by Devreese, arXiv:cond-mat/0004497) and was half of it in CuCl (whose measured phonon we took from memory), and holes, edges of d or f bands and compounds of Pb, Bi or Po weren't tested."}, "notes": ["Spin–orbit coupling is left out. Where an edge is made of the levels of In or Se, other than s levels, it can change that carrier's mass severalfold, and the other values change with the mass.", "Masses are in electron masses, at the polar phonons' energy from each band edge, and α is the Fröhlich coupling. The model leaves out short-range forces, which can trap a carrier whatever its α.", "Here k is in the reciprocal vectors of the cell that is given.", "The remaining notes are on the crystal's structure and ground state.", "The gap in r²SCAN+rVV10 is typically 20 to 30% too narrow, by our tests."], "structure": {"cell": {"a": 3.927, "b": 20.327, "c": 6.438}, "sites": [["In", "4a", 0, 0.1652, 0], ["Al", "4a", 0, 0.3828, 0.0633], ["Se", "4a", 0, 0.0638, 0.7053], ["Se", "4a", 0, 0.2784, 0.2465], ["Se", "4a", 0, 0.3973, 0.6995]], "relaxed_in": "r²SCAN+rVV10", "starting_structure": "a calculated one from the Alexandria database"}, "values": {"electron_frohlich_coupling": 0.622, "electron_polaron_binding_meV": 17, "electron_polaron_mass_m_e": 0.23, "hole_frohlich_coupling": 1.31, "hole_polaron_binding_meV": 36, "hole_polaron_mass_m_e": 0.97, "mean_longitudinal_polar_phonon_meV": 27}, "ground_state": {"method": "r²SCAN+rVV10", "program": "dft", "energy_above_hull_meV_per_atom": 8, "magnetic_order": "none"}, "notes_on_the_results": {"notes": ["ε∞ is 6.73 and ε₀ is 11.4, and 1/ε∞ − 1/ε₀, as a mean over directions, is 0.0590. The longitudinal polar modes that screen most lie between 14 and 50 meV. One mean stands for them only roughly.", "Electrons, at Γ: the conductivity mass is 0.21, and α uses ⟨√m⟩² = 0.21. Summed over the polar modes, α is 0.62, and with a mean phonon of 27 meV the length √(ħ/2mω) is 26.0 Å. The polaron is bound by 17.0 meV, and its mass is 0.23.", "Holes, at a point near k = (0.13, 0.38, 0): the conductivity mass is 0.71, and α uses ⟨√m⟩² = 0.91. Summed over the polar modes, α is 1.31, and with a mean phonon of 27 meV the length √(ħ/2mω) is 12.4 Å. The polaron is bound by 36.4 meV, and its mass is 0.97. With the band's anisotropy, the coupling is taken to add to the polaron's mass as α = 1.68 would in a round band. By direction and band, the masses run from about 0.31 to 2.1 or more, so one mass stands for them only roughly. Another valley at a point near k = (0, 1, 0.06), 0.07 eV further from the gap, is left out.", "The remaining notes are on the crystal's structure and ground state.", "The crystal lies 8 meV per atom above another structure of this formula, one from the Materials Project in space group P6_1."]}, "run_times": {"this_property": ["r²SCAN+rVV10 finite-difference Γ-point phonons with their ground state (10 atoms, 60 k-points): 48 s on 16 vCPUs (AMD EPYC).", "r²SCAN DFPT permittivity and Born charges with their ground state (10 atoms, 60 k-points, further k-points of its own for the field's response): 41 s on 16 vCPUs (AMD EPYC).", "r²SCAN+rVV10 single point with band energies, 2 runs (10 atoms, 36 k-points): 7 s (bands at 56 k-points) and 17 s (bands at 197 k-points) on 16 vCPUs (AMD EPYC).", "r²SCAN+rVV10 single point with band energies, 4 runs (10 atoms, 36 k-points): from 8 s (bands at 1 k-point) to 8 s (bands at 8 k-points) on 4 vCPUs (AMD EPYC), summing to 32 s.", "Together these used 32 vCPU-minutes."]}}